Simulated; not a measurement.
{"formula": "AgTa(PO4)2", "space_group": "C2/m", "property": "large polarons", "method": {"name": "r²SCAN, by Fröhlich's model and Feynman's solution of it, from the band masses, the Born charges and the vibrations at Γ", "program": "dft", "known_error": "In our tests on six simple semiconductors and halides, the electrons' coupling lay within 20% of the value that follows from measurements in five (listed by Devreese, arXiv:cond-mat/0004497) and was half of it in CuCl (whose measured phonon we took from memory), and holes, edges of d or f bands and compounds of Pb, Bi or Po weren't tested."}, "notes": ["Spin–orbit coupling is left out. Where an edge is made of the levels of Ta, other than s levels, it can change that carrier's mass severalfold, and the other values change with the mass.", "Masses are in electron masses, at the polar phonons' energy from each band edge, and α is the Fröhlich coupling. The model leaves out short-range forces, which can trap a carrier whatever its α.", "Here k is in the reciprocal vectors of the cell that is given.", "The remaining notes are on the crystal's structure and ground state.", "r²SCAN puts Cu's and Ag's filled d levels too high, so such a compound's gap is typically 0.8 to 1.5 eV too narrow, and can close.", "With spin–orbit coupling a gap in r²SCAN is usually too narrow, so it needn't be nearer the real one than the gap without."], "structure": {"cell": {"a": 8.653, "b": 5.262, "c": 8.106, "beta": 99.32}, "sites": [["Ag", "2a", 0, 0, 0], ["Ta", "2c", 0, 0, 0.5], ["P", "4i", 0.3159, 0, 0.2907], ["O", "4i", 0.1984, 0, 0.417], ["O", "4i", 0.239, 0, 0.1135], ["O", "8j", 0.0778, 0.2643, 0.6653]], "relaxed_in": "r²SCAN", "starting_structure": "a calculated one from the Alexandria database"}, "values": {"electron_frohlich_coupling": 4.35, "electron_polaron_binding_meV": 296, "electron_polaron_mass_m_e": null, "hole_frohlich_coupling": null, "hole_polaron_binding_meV": null, "hole_polaron_mass_m_e": null, "mean_longitudinal_polar_phonon_meV": 67}, "ground_state": {"method": "r²SCAN", "program": "dft", "energy_above_hull_meV_per_atom": 13, "magnetic_order": "none"}, "notes_on_the_results": {"notes": ["ε∞ is 3.04 and ε₀ is 8.62, and 1/ε∞ − 1/ε₀, as a mean over directions, is 0.212. The longitudinal polar modes that screen most lie between 30 and 153 meV. One mean stands for them only roughly.", "Electrons, at Γ: the conductivity mass is 1.5, and α uses ⟨√m⟩² = 1.7. Summed over the polar modes, α is 4.35, and with a mean phonon of 64 meV the length √(ħ/2mω) is 5.9 Å. The polaron is bound by 296 meV, and its mass is 5.9. With the band's anisotropy, the coupling adds to the polaron's mass, to first order, as α = 5.49 would in a round band. By direction and band, the masses run from about 0.70 to 10 or more, so one mass stands for them only roughly. So heavy a carrier, with so short a length, may really be a small polaron, which this model doesn't describe. The band is no ellipsoid, and by a rough estimate its warping could change the polaron's mass by over a fifth. So the polaron's mass counts as no value. Another valley at a point near k = (1, 0, −0.5), 0.13 eV further from the gap, is left out.", "Holes, at the zone-boundary point k = (0.5, 0.5, −0.5): the conductivity mass is 9.0, and α uses ⟨√m⟩² = 7.7. Summed over the polar modes, α is 8.96, and with a mean phonon of 69 meV the length √(ħ/2mω) is 2.7 Å. The polaron is bound by 789 meV, and its mass is 950. With the band's anisotropy, the coupling adds to the polaron's mass, to first order, as α = 11.80 would in a round band. By direction and band, the masses run from about 2.7 to 40 or more, so one mass stands for them only roughly. The polaron's binding and mass are unsure, since so strongly coupled a carrier may well trap itself and hop, which a large polaron's model doesn't describe. Many carriers would lie further from the edge than the band was followed, so the conductivity mass and the polaron's mass are rough. None of these numbers for the holes counts as a value, since in r²SCAN another valley at a point near k = (0, 0.11, 0.5), or a flat stretch of the band, lies within 0.05 eV of their edge, and the model leaves that out.", "Each band within 0.12 eV of an edge is calculated out to 0.4 Å⁻¹ from it, and interpolated smoothly between the calculated directions. The conductivity mass is from the carriers' mean squared speed in those bands, by Boltzmann's weights. Their kT is set to two fifths of the phonons' energy, so that a parabolic band's current would be carried at that energy.", "For the coupling and the range of masses, a band is taken as a parabola in each direction, which understates α and the polaron's mass where it flattens further out. Where it doesn't reach the phonons' energy, the parabola is fitted where it comes nearest to that, and is rough. In the coupling, a split-off band counts by its Boltzmann factor at 300 K, or is left out if it's over 0.04 eV away and flat in some direction. A polaron's mass is the conductivity mass times the factor that Feynman's whole solution gives for the ellipsoid that best fits its band."]}, "run_times": {"this_property": ["r²SCAN DFPT Γ-point phonons, permittivity and Born charges with their ground state (12 atoms, 96 k-points, further k-points of its own for the field's response): 31 s on 16 vCPUs (AMD EPYC).", "r²SCAN single point with band energies, 2 runs (12 atoms, 63 k-points): 7 s (bands at 105 k-points) and 10 s (bands at 189 k-points) on 16 vCPUs (AMD EPYC).", "r²SCAN single point with band energies, 5 runs (12 atoms, 63 k-points): from 7 s (bands at 15 k-points) to 14 s (bands at 30 k-points) on 4 vCPUs (AMD EPYC), summing to 53 s.", "r²SCAN single point with band energies (12 atoms, 63 k-points, bands at 169 k-points): 21 s on 4 vCPUs (Intel Xeon).", "Together these used 18 vCPU-minutes."]}}